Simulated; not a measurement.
{"formula": "Ba8Pd3Pt", "space_group": "R-3m", "property": "orbital make-up of the electronic states", "method": {"name": "r²SCAN+rVV10, with Löwdin's projections of the states", "program": "our DFT code", "known_error": "In our tests on 61 crystals, our DFT code and VASP agreed within 0.05 eV on a centre and 1 point on a share nine times in ten, but another choice of orbitals often changes a share by 10 to 60% of itself, and typically moves a centre by 0.1 eV, or by 0.3 for an early metal's d and 0.7 for a metal's p."}, "notes": ["Our DFT code projects the states on free atoms' orbitals, made orthogonal by Löwdin's method, and our own script averages over energy, so counts and shares are approximate.", "A shell's centre is the mean energy of the middle 80% of its filled states, over all its element's atoms, and its marks are the means around their 10% and 90% points. Its count includes its share of the bonds, so a formally empty shell has one too.", "Energies are from the Fermi level, and states are counted down to −12 eV, or −17 for Ba 5p. A shell may have gaps between its marks, so its centre is a mean and needn't be a level. Weight in a distant band can pull a mark far out, and the centre too.", "Densities of states are of both spins, and are converged to about 5%, except beside narrow peaks and in dips. Those at the Fermi level are averaged over about 0.1 eV, so beside a steep edge they take in its tail.", "The rest of the states lies in shells that aren't named, such as most elements' outer s, or in no orbital, as between the atoms. Most metals' empty p shells aren't projected on, so their neighbours' counts and shares take in part of that weight.", "The empty d shell of Ba is projected on for the shares, and not for the counts.", "The d shell of Ba is wide enough to take in part of the neighbours' states, so its weight at the Fermi level can be too high.", "These states are calculated without spin–orbit coupling, which would split Ba 5p and Pt 5d."], "values": {"filled_shells": {"Ba 5p": {"electrons_per_atom": 6.0, "centre_eV": -14.26, "lower_mark_eV": -14.5, "upper_mark_eV": -14.1}, "Pd 4d": {"electrons_per_atom": 9.7, "centre_eV": -2.99, "lower_mark_eV": -3.2, "upper_mark_eV": -2.8}, "Pt 5d": {"electrons_per_atom": 9.5, "centre_eV": -3.1, "lower_mark_eV": -3.3, "upper_mark_eV": -2.9}}, "states_at_the_fermi_level_per_eV_per_atom": 0.43, "mean_states_per_eV_per_atom_in_ranges_from_the_fermi_level": {"−1.5 to 0 eV": 0.44, "−0.3 to 0 eV": 0.4, "0 to 0.3 eV": 0.79, "0 to 1.5 eV": 1.25}, "shares_at_the_fermi_level_percent": {"Ba 5d": 69, "Pd 4d": 1, "Pt 5d": 1, "the rest": 30}, "states_at_the_fermi_level_per_eV_per_atom_of_its_element": {"Ba 5d": 0.45, "Pd 4d": 0.021, "Pt 5d": 0.026}}, "structure": {"cell": {"a": 9.151, "c": 22.102}, "sites": [["Ba", "6c", 0, 0, 0.2434], ["Ba", "18h", 0.1649, 0.8351, 0.5768], ["Pd", "9d", 0.5, 0, 0.5], ["Pt", "3b", 0, 0, 0.5]], "relaxed_in": "r²SCAN+rVV10", "starting_structure": "a calculated one from the Alexandria database"}, "ground_state": {"method": "r²SCAN+rVV10", "program": "our DFT code", "energy_above_hull_meV_per_atom": 3, "magnetic_order": "none"}, "notes_on_the_results": {"notes": ["Within 1.5 eV of the Fermi level the density of states, per eV and atom and averaged over about 0.1 eV, is highest (2.41) at the upper end of that range. Within 1.5 eV of the Fermi level it is lowest (0.075) at the lower end of that range."]}, "run_times": {"this_property": ["Our DFT code, r²SCAN+rVV10 single point with density of states, 2 runs (12 atoms, 5×5×5 k-mesh, 9×9×9 k-mesh for the density of states): 29 to 41 s each on 16 vCPUs (AMD EPYC).", "Of these, the runs added for the analysis of the shells (methods run: r²SCAN+rVV10) used 7.7 vCPU-minutes.", "Of these, the runs added for the analysis of the Fermi level (methods run: r²SCAN+rVV10) used 11 vCPU-minutes.", "A calculation may also rest on runs that weren't added for it."]}}